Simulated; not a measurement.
{"formula": "CaTiSiO5", "space_group": "C2/c", "property": "the volume at which its energy is least, and the bulk modulus", "method": {"name": "AFQMC on the volume, starting from the crystal as relaxed in r²SCAN", "program": "Our DFT code; VASP 6.6.1", "by_quantity": ["bulk modulus: AFQMC, under hydrostatic pressure; in a supercell of 16 atoms, carried to the infinite crystal by the RPA", "volume: AFQMC; in a supercell of 16 atoms, carried to the infinite crystal by the RPA"], "in_general": "Auxiliary-field quantum Monte Carlo (AFQMC), without a constraint, in a supercell of up to 168 electrons, carried to the infinite crystal by Hartree–Fock and the random-phase approximation (RPA). It takes three volumes, without vibrations. For twelve simple crystals its volumes lay 0.9% above the measurements in Goldzak et al. (2022) on average, and r²SCAN's 1.2%. Its bulk moduli missed by 2% (at most 8%), and r²SCAN's by 3%. Our DFT code does the random walk, with harder atomic datasets than a ground state's, at their own cutoff. VASP gives Hartree–Fock and the RPA. Our own scripts choose the supercells, extrapolate in the basis and the k-mesh, and add the parts.", "caveats": ["Our DFT code calculated the energy by auxiliary-field quantum Monte Carlo (AFQMC) at 10.41, 11.51 and 12.72 Å³ per atom, in a supercell of 16 atoms at one k-point, with a basis made from PBEsol's orbitals. VASP carried it to the infinite crystal by the random-phase approximation (RPA) on Hartree–Fock orbitals. The cell's shape changes as it does under a slight pressure in r²SCAN. At each volume, r²SCAN relaxed the atoms.", "The errors are judged from the walk's noise, and from our tests on other crystals against measurements and in larger supercells."]}, "notes": ["Our DFT code calculated the energy by auxiliary-field quantum Monte Carlo (AFQMC) at 10.41, 11.51 and 12.72 Å³ per atom, in a supercell of 16 atoms at one k-point, with a basis made from PBEsol's orbitals. VASP carried it to the infinite crystal by the random-phase approximation (RPA) on Hartree–Fock orbitals. The cell's shape changes as it does under a slight pressure in r²SCAN. At each volume, r²SCAN relaxed the atoms.", "The errors are judged from the walk's noise, and from our tests on other crystals against measurements and in larger supercells. The curve's shape is r²SCAN's: the volume takes only its slope from AFQMC, and the bulk modulus its curvature too."], "structure": {"cell": {"a": 6.574, "b": 8.697, "c": 7.038, "beta": 113.81}, "sites": [["Ca", "4e", 0, 0.3296, 0.25], ["Ti", "4a", 0, 0, 0], ["Si", "4e", 0, 0.681, 0.25], ["O", "4e", 0, 0.0702, 0.25], ["O", "8f", 0.1013, 0.2125, 0.6169], ["O", "8f", 0.1853, 0.4352, 0.9102]], "relaxed_in": "r²SCAN", "starting_structure": "a calculated one from the Materials Project"}, "values": {"volume_by_AFQMC_in_Å³_per_atom": 11.44, "correction_by_AFQMC_to_the_volume_in_%": -0.6, "bulk_modulus_by_AFQMC_in_GPa": 134}, "notes_on_the_results": {"notes": ["Volume by AFQMC: 11.44 ± 0.13 Å³ per atom, with the atoms at rest, which is 0.6% smaller than r²SCAN's 11.51. The difference is no more than the error, so it doesn't settle which volume is the larger.", "Bulk modulus by AFQMC: 134 ± 10 GPa, at that volume. On the same path r²SCAN gives 132 GPa, at its own volume.", "From the smallest volume to the largest, AFQMC's energy changes by 4 meV per atom, and r²SCAN's by −7. Of AFQMC's, Hartree–Fock gives −29, the RPA's correlation 57 and the walk −24.", "Found in the same way, and set against r²SCAN's, the volume with Hartree–Fock alone is about 1% larger, and with the RPA on Hartree–Fock orbitals it is about 2% smaller."], "on_the_method": {"uncertainty_of_the_calculation": {"bulk modulus": "10 GPa", "volume": "0.13 Å³ per atom"}}}, "run_times": {"this_calculation": ["Our DFT code, PBEsol ground state (16 atoms, 18 k-points): 13 s on 4 vCPUs (Intel Xeon).", "Our DFT code, r²SCAN relaxation in a fixed cell, 7 runs (16 atoms, 245 k-points): from 7 s (1 step) to 33 s (5 steps) on 16 vCPUs, summing to 2.4 min.", "Our DFT code, free-projection AFQMC energy with its PBEsol orbitals, 3 runs (16 atoms, 1 k-point, 92 correlated electrons, 299 orbitals): from 18 min (statistical error of 1.0 meV per atom) to 34 min (statistical error of 1.2 meV per atom) on 32 vCPUs, summing to 74 min."]}}